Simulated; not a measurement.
{"formula": "ScFe2Ga2C", "space_group": "P4/mmm", "property": "magnetic ground state among collinear orders", "method": {"name": "r²SCAN", "program": "dft", "known_error": "On metals of V to Ni other than oxides and halides in our tests, it told rightly whether a magnet has a net moment or is an antiferromagnet in 82 of 96, made strong magnets' net moments 14% too large on average, and gave moments to 13 of 22 that have no magnetic order. Its competing phases and elements may have used any of our builds. Put on one zero, their energies agreed within 0.13 meV per atom in nine of ten, but about one magnetic run in fifty ended in another state."}, "notes": ["The moments are spins alone, and a site's is that within a sphere whose radius is about 0.4 of its atom's shortest bond.", "r²SCAN puts the magnetic metals Cr, Fe and Co too low in energy beside many of their compounds, so one that has been made can seem unstable, most of all where that element is among its competing phases.", "Plain r²SCAN's moments in the antiferromagnetic metals that we tested were about right where the measured ones are large, but 1 to 2 μB too high where those are about 2 μB or less. Plain r²SCAN also gives moments, small or large, to many metals that have no magnetic order."], "caution": "Some of these results are doubtful; see the notes after them.", "structure": {"cell": {"a": 3.85, "c": 5.395}, "sites": [["Sc", "1a", 0, 0, 0], ["Fe", "2e", 0, 0.5, 0.5], ["Ga", "2h", 0.5, 0.5, 0.2169], ["C", "1b", 0, 0, 0.5]], "relaxed_in": "r²SCAN", "starting_structure": "a calculated one from the Alexandria database"}, "values": {"magnetic_order": "antiferromagnetic", "kind_of_order_is_decided_in_this_method": true, "net_moment_μB_per_formula_unit": 0.0, "site_moments_μB": {"Fe": [1.95, -1.95]}, "list_of_orders": [{"order": "the ground state's order (spins opposed in half of the Fe–Fe pairs at 2.74 Å, all of the other Fe–Fe pairs at 3.88 Å and all of the Fe–Fe pairs at 5.32 Å)", "energy_meV_per_magnetic_atom": -54}, {"order": "spins opposed in half of the Fe–Fe pairs at 2.74 Å, all of the other Fe–Fe pairs at 3.88 Å and none of the Fe–Fe pairs at 5.32 Å", "energy_meV_per_magnetic_atom": -53}, {"order": "spins opposed in half of the Fe–Fe pairs at 2.74 Å, all of the other Fe–Fe pairs at 3.88 Å and half of the Fe–Fe pairs at 5.32 Å", "energy_meV_per_magnetic_atom": -53}, {"order": "spins opposed in all of the Fe–Fe pairs at 2.74 Å, none of the other Fe–Fe pairs at 3.88 Å and none of the Fe–Fe pairs at 5.32 Å", "energy_meV_per_magnetic_atom": -15.1}, {"order": "parallel spins", "energy_meV_per_magnetic_atom": 0}]}, "ground_state": {"method": "r²SCAN", "program": "dft", "energy_above_hull_meV_per_atom": 140}, "notes_on_the_results": {"notes": ["By their coarse meshes of k-points, the list's energies can be several meV off.", "Spins are opposed in half of the Fe–Fe pairs at 2.72 Å and in all at 3.85 Å. The spins form alternating (111) layers, 2.4 Å apart.", "This is the lowest state found from 15 collinear starts. The list's distances and energies, per Fe, are from rougher runs with fewer k-points, on the structure relaxed from parallel spins. With the two compared states relaxed and with the full k-points, this state lies 62 meV per Fe below parallel spins. The list leaves out further states, from −23 up.", "In its magnetic order, a distortion strains the crystal by up to 1.1%, which is averaged out in the structure that is given."]}}